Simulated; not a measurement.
{"formula": "Ag3Bi3SnSe8", "space_group": "R-3m", "property": "plasma frequency and Fermi velocity", "method": {"name": "r²SCAN+rVV10", "program": "The DFT code and BoltzTraP2 26.3.1", "known_error": "In our tests on 28 metals, its plasma frequencies missed the measured ones by 13% in the median and were mostly too high, most of all in the magnets Fe and FeSn, at 1.7 and 2.6 times the measured."}, "notes": ["The remaining notes are on the crystal's structure and ground state.", "r²SCAN+rVV10 puts Cu's and Ag's filled d levels too high, so such a compound's gap is typically 0.6 to 1.1 eV too narrow, and can close."], "caution": "Some of these results are doubtful; see the notes after them.", "values": {"plasma_frequency_eV": null, "rms_fermi_velocity_1e5_m_per_s": null, "resistivity_times_mean_free_path_1e-16_ohm_m2": null}, "structure": {"cell": {"a": 8.208, "c": 19.684}, "sites": [["Ag", "9d", 0.5, 0, 0.5], ["Bi", "9e", 0.5, 0, 0], ["Sn", "3a", 0, 0, 0], ["Se", "6c", 0, 0, 0.2458], ["Se", "18h", 0.1549, 0.8451, 0.0832]], "relaxed_in": "r²SCAN+rVV10", "starting_structure": "a calculated one from the Alexandria database"}, "ground_state": {"method": "r²SCAN+rVV10", "program": "dft", "energy_above_hull_meV_per_atom": 5, "magnetic_order": "none"}, "notes_on_the_results": {"notes": ["BoltzTraP2 interpolated the bands from 3281 irreducible k-points. The sums over the Fermi surface are at 300 K, without spin–orbit coupling. The plasma frequency is Drude's, unscreened. All electrons are taken to have one mean free path λ, which isn't calculated. Correlations that make electrons heavier are left out. The figures below failed a check, so they are only a guide, and aren't given as values.", "The plasma frequency is 0.22 eV in the ab plane and 0.17 along c, with a root mean square of 0.21. The root-mean-square velocity is 2.10 × 10⁵ m/s. On their own k-mesh, these sums have 0.009 states per eV and atom at the Fermi level.", "The resistivity times λ is 2300 × 10⁻¹⁶ Ω m² in the ab plane and 3800 along c, with a harmonic mean of 2700. A product of over 999 isn't given as a value, since it is only rough, and the k-mesh's noise can make it far too low.", "With under 0.02 states per eV and atom at the Fermi level the sums are unsure, since the k-meshes may miss or misjudge such small pockets of carriers. The valence and conduction bands overlap by next to nothing, if at all, so the number of carriers depends strongly on the temperature.", "A plasma frequency under 0.2 eV may be mostly the k-mesh's noise."]}, "run_times": {"this_property": ["r²SCAN+rVV10 single point with band energies, 15 runs (15 atoms, 5×5×5 k-mesh): from 11 s (bands at 32 k-points) to 91 s (bands at 820 k-points) on 16 vCPUs (AMD EPYC), summing to 12 min.", "BoltzTraP2, band interpolation and Boltzmann transport, 5 runs (15 atoms, 4 bands): from 2 s (32 irreducible k-points) to 8 s (1,156 irreducible k-points) on 4 vCPUs (AMD EPYC), summing to 18 s.", "BoltzTraP2, band interpolation and Boltzmann transport (15 atoms, 4 bands, 3,281 irreducible k-points): 56 s on 32 vCPUs (Intel Xeon).", "Together these used 3.7 vCPU-hours."]}}